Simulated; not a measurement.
{"formula": "Cs2PtBr2Cl4", "space_group": "I4/mmm", "property": "spin–orbit splittings at the band edges", "method": {"name": "r²SCAN with spin–orbit coupling", "program": "dft", "known_error": "In our tests on 11 semiconductors with no atom heavier than tellurium, r²SCAN's split-off energies were typically 5% under the measured ones (in Carrier and Wei, arXiv:cond-mat/0403409), while its gaps are usually too narrow, and its spin splittings have had only one test against measurement (Sakano et al., arXiv:1205.3005)."}, "notes": ["The bands, and so the gap, were made self-consistent with spin–orbit coupling, with no atom moved.", "The crystal has an inversion, which with time reversal keeps every level twofold, so no band's spins are split.", "Coordinates of k are in the reciprocal axes of the conventional cell.", "The remaining notes are on the crystal's structure and ground state.", "In our tests on compounds of Rh, Ir, Pd, Pt or Au with oxygen or a halogen, the gap in r²SCAN+rVV10 was typically 30 to 50% narrower than HSE06's, which may itself be too wide.", "With spin–orbit coupling a gap in r²SCAN+rVV10 is usually too narrow, so it needn't be nearer the real one than the gap without."], "values": {"r²SCAN_gap_without_the_coupling_eV": 1.77, "r²SCAN_gap_with_the_coupling_eV": 1.58, "valence_top_at": "zone-boundary point k = (0, 0, 1)", "conduction_bottom_at": "zone-boundary point k = (0, 0, 1)", "valence_spin_splitting_meV": 0, "valence_spin_splitting_coefficient_α_eV_Å": 0, "conduction_spin_splitting_meV": 0, "conduction_spin_splitting_coefficient_α_eV_Å": 0}, "structure": {"cell": {"a": 7.413, "c": 9.916}, "sites": [["Cs", "4d", 0, 0.5, 0.25], ["Pt", "2a", 0, 0, 0], ["Br", "4e", 0, 0, 0.2509], ["Cl", "8h", 0.2231, 0.2231, 0]], "relaxed_in": "r²SCAN+rVV10", "starting_structure": "a calculated one, made by putting other elements into a structure from the Materials Project or the Crystallography Open Database and relaxing it with the learned potential PET-OMat"}, "ground_state": {"method": "r²SCAN+rVV10", "program": "dft", "energy_above_hull_meV_per_atom": 2, "magnetic_order": "none"}, "notes_on_the_results": {"notes": ["Without the coupling, neither edge is a threefold level that lies clear of the other bands, so no split-off energy is given.", "The remaining notes are on the crystal's structure and ground state.", "The crystal's relaxation began in space group C2/m with 9 atoms in the primitive cell, and ended within 0.03 Å of the higher symmetry of space group I4/mmm."]}, "run_times": {"this_property": ["r²SCAN single point, 2 runs (9 atoms): 4 s (45 k-points) and 5 s (5×5×5 k-mesh) on 4 vCPUs (AMD EPYC).", "r²SCAN single point with band energies, 2 runs (9 atoms, 45 k-points): 7 s (bands at 47 k-points) and 7 s (bands at 8 k-points) on 4 vCPUs.", "r²SCAN+SOC single point with band energies (9 atoms, 45 k-points, with a search for the band edges over many further k-points): 10 s on 16 vCPUs (Intel Xeon).", "Together these used 4.2 vCPU-minutes."]}}